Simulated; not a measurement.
{"step": "cyclo[C(C(CH3)2)CHCHC(CH3)CHCH]* + O* → cyclo[C(C(CH2)(CH3))CHCHC(CH3)CHCH]* + OH*", "face": "Ru(0001)", "about": "Part of a network of reactions for the thermal atomic layer deposition of Ru on itself. The slab was cut from the crystal at rev-vdW-DF2's lattice (a = 2.711, c = 4.276 Å), and is 6.4 Å thick, with its lowest 50% of atoms held. In rev-vdW-DF2's tests of this slab with Cl, CO and an adatom, a finer k-mesh than the energies' moved an energy of adsorption by up to 0.01 eV (0.5%), a wider cell (where the site was the same) by 0.01 eV (0.6%), and more held layers by 0.07 eV (3.3%), where the percentages are of those energies' mean size.", "method": "Plane-wave PAW DFT in our DFT code. rev-vdW-DF2 made the structures and vibrations, from starts that learned potentials proposed, and r²SCAN+rVV10, optB88-vdW and RPBE are single points on those structures. optB88-vdW is close kin to rev-vdW-DF2, so their agreement shows little, and RPBE has no dispersion, so it binds large fragments too weakly. A star marks what is adsorbed. Each fragment is alone in its cell on a clean face, where a film that grows is crowded and rough. Energies are electronic, with no zero-point energy unless they say so. The slab is Ru100, with its lowest 50 atoms held, in a cell of 1.59 nm² by 25 Å, with a dipole correction. Its k-mesh is 2×2 shifted for structures and 3×3 shifted for energies, which are extrapolated from a Gaussian smearing of 0.2 eV. Each energy had a search for lower electronic states. rev-vdW-DF2's also tested for a magnet, and the other methods have spin only where it found one. Wavenumbers are with the slab held still, so by the reduced mass the stretch of a bond to one of its atoms is too low, by up to about half where that atom is much the lighter. Reactants and products are each at their lowest found, and apart, from runs that aren't among those timed here. Atoms count as bonded within 1.22 times the sum of their covalent radii plus 0.1 Å, and hollows of different stacking aren't told apart.", "search": "The learned potential PET-MAD began 18 scans and 40 guesses with the bonds half made, and refined the lowest, which it also tried at 24 other places. Another learned potential climbed from 32 copies of the lowest tops. DFT tried 3 of the lowest paths, and a lower one may exist. Moves between sites and conformers are taken to be faster than the step. One calculator jumped between all these structures, which is the likely cause of any warning on its trajectory's energy.", "known_errors": ["Against 15 barriers of small molecules on Ru, Rh, Ir and NiAl, derived from measurements (three are those of functionals that match molecular beams, one of them RPBE), the mean absolute error was 0.41 eV (46% of the mean size) in rev-vdW-DF2, 0.50 (55%) in r²SCAN+rVV10, 0.35 (39%) in optB88-vdW and 0.16 (18%) in RPBE. On average rev-vdW-DF2 put the 7 from the gas 0.56 eV (77%) too low, the 5 splittings on the surface 0.29 eV (31%) too low and the 3 recombinations 0.28 eV (22%) too high. In rev-vdW-DF2, 29 differences between them of over 0.2 eV (0.87 on average) were 58% off, and 86% had the right sign. So rev-vdW-DF2 missed our pass mark (0.2 eV and 25%, with differences under 50% off and 85% right in sign). RPBE met it. Trends between faces are barely tested. No measured case had a halogen, a precursor or a large ligand, or was on Mo or a silicide.", "A random 162 steps were searched again on PET-MAD alone, about three times as hard and from another seed. In rev-vdW-DF2 its top was over 0.1 eV lower (about 14% of a typical barrier) in 24, and that much higher in 11. Only 10 of the lower ones were converged saddles that lead to the products, and those were at most 0.5 eV lower.", "As a test of the program alone, VASP made r²SCAN+rVV10 single points on the same structures for 1099 steps of smaller fragments without spin. Its barriers differed from our DFT code's by a mean 0.004 eV (0.6% of their mean size), and by at most 0.03."], "outcome": "The top is a saddle that was converged on DFT's forces, with a negative curvature along its mode. DFT relaxations from its two sides gave the structures before and after it. Those could stop at 0.05 eV/Å, so either may be a shelf and no true minimum.", "top_above_the_reactants_eV": {"rev-vdW-DF2": 1.48, "r²SCAN+rVV10": 1.56, "optB88-vdW": 1.57, "RPBE": 1.6, "range": "0.12 eV, 8% of their mean size (0.09 eV without RPBE)"}, "reaction_energy_eV": {"rev-vdW-DF2": 0.24, "r²SCAN+rVV10": 0.23, "optB88-vdW": 0.36, "RPBE": 0.36, "range": "0.13 eV, 44% of their mean size (0.13 eV without RPBE)", "signs": "agree"}, "rates": {"about": "By transition-state theory, at kT/h over the highest in free energy of the top and the two sides, with no tunnelling, diffusion or count of equivalent paths. Where two fragments meet, a constant is per site, and is to be multiplied by both coverages. The adsorbate's atoms vibrate harmonically on a rigid slab, with imaginary modes and those under 50 cm⁻¹ raised to that, which understates the entropy of what is loosely bound.", "°C": [200, 300, 400], "forward": {"rev-vdW-DF2_zero_point_change_to_the_top_eV": -0.14, "rev-vdW-DF2_prefactor_over_the_top_at_300_°C_per_s": "2.9e+12", "log10_rate_constant_per_s": {"rev-vdW-DF2": [-1.9, 0.7, 2.5], "r²SCAN+rVV10": [-2.7, 0.0, 1.9], "optB88-vdW": [-2.8, -0.1, 1.8], "RPBE": [-3.1, -0.4, 1.6], "range": [1.2, 1.1, 0.9], "range_without_RPBE": [0.9, 0.8, 0.7]}}, "backward": {"rev-vdW-DF2_zero_point_change_to_the_top_eV": -0.08, "rev-vdW-DF2_prefactor_over_the_top_at_300_°C_per_s": "2.0e+12", "log10_rate_constant_per_s": {"rev-vdW-DF2": [0.0, 2.1, 3.6], "r²SCAN+rVV10": [-1.0, 1.3, 2.9], "optB88-vdW": [0.3, 2.4, 3.8], "RPBE": [0.0, 2.1, 3.6], "range": [1.3, 1.1, 0.9], "range_without_RPBE": [1.3, 1.1, 0.9]}}}, "in_rev-vdW-DF2": {"apart": {"cyclo[C(C(CH3)2)CHCHC(CH3)CHCH]*": "C to 1 Ru (×6)", "O*": "O to 3 Ru", "cyclo[C(C(CH2)(CH3))CHCHC(CH3)CHCH]*": "C to 2 Ru; C to 1 Ru (×5)", "OH*": "O to 3 Ru"}, "along_the_path": {"before": {"eV_against_the_top_on_the_structures_mesh": -1.44, "parting_C16–H19_Å": 1.1, "forming_H19–O24_Å": 2.7, "bonded": "C to 1 Ru (×6); O to 3 Ru"}, "top": {"eV_against_the_top_on_the_structures_mesh": 0.0, "parting_C16–H19_Å": 1.49, "forming_H19–O24_Å": 1.25, "bonded": "C to 1 Ru (×7); H to 1 Ru; O to 3 Ru"}, "after": {"eV_against_the_top_on_the_structures_mesh": -1.14, "parting_C16–H19_Å": 4.82, "forming_H19–O24_Å": 0.97, "bonded": "C to 1 Ru (×5); C to 2 Ru; O to 3 Ru"}}, "at_the_top": {"bonds_to_the_slab_Å": {"C5–Ru(s)": [2.18], "C6–Ru(s)": [2.44], "C8–Ru(s)": [2.17], "C11–Ru(s)": [2.19], "C16–Ru(s)": [2.33], "H19–Ru(s)": [1.86], "C20–Ru(s)": [2.14], "C22–Ru(s)": [2.46], "O24–Ru(s)": [2.06, 2.06, 2.2]}, "own_bonds_Å": {"C1–C5": 1.51, "C5–C6": 1.46, "C6–C8": 1.44, "C8–C10": 1.46, "C10–C11": 1.47, "C11–C12": 1.52, "C11–C16": 1.52, "C10–C20": 1.45, "C5–C22": 1.44, "C20–C22": 1.45, "H19–O24": 1.25}, "bader_charge_e": -1.21, "bader_charges_e": {"C1": 0.03, "C5": -0.07, "C6": -0.12, "C8": -0.12, "C10": -0.07, "C11": -0.08, "C12": 0.03, "C16": -0.27, "C20": -0.12, "C22": -0.12, "O24": -0.96}, "work_function_eV": {"clean": 5.29, "with_it": 4.37}, "d_band_centre_of_the_bonded_atoms_when_clean_eV": -1.46, "largest_move_of_a_slab_atom_Å": 0.14, "wavenumbers_cm-1": "1414i 74 93 131 182 192 212 237 243 255 280 298 309 326 338 348 390 436 459 481 494 524 555 571 626 656 667 745 760 789 849 856 878 933 953 954 984 1001 1014 1048 1054 1101 1120 1140 1145 1237 1261 1282 1324 1350 1352 1371 1372 1395 1409 1418 1426 1430 1439 1565 2781 2879 2889 2945 2960 2964 2976 2979 2992 2994 3073 3079", "structure_Å": "C1 0.00 0.00 2.99; H2 0.02 -1.07 2.70; H3 -1.02 0.38 2.80; H4 0.20 0.06 4.07; C5 1.03 0.80 2.22; C6 2.39 0.30 2.15; H7 2.55 -0.74 2.45; C8 3.54 1.17 2.19; H9 4.47 0.76 2.60; C10 3.37 2.61 2.12; C11 4.51 3.54 2.18; C12 5.70 3.13 3.04; H13 5.44 3.19 4.11; H14 6.55 3.80 2.86; H15 6.05 2.11 2.83; C16 4.17 5.01 2.29; H17 5.08 5.61 2.45; H18 3.54 5.21 3.20; H19 2.99 5.80 1.85; C20 2.01 3.13 2.11; H21 1.82 4.12 2.51; C22 0.88 2.22 2.11; H23 -0.09 2.65 2.41; O24 2.01 6.42 1.38; Ru(s) 0.76 0.87 0.06; Ru(s) 3.52 0.85 0.05; Ru(s) 4.86 3.25 0.03; Ru(s) 3.59 5.56 0.10; Ru(s) 2.11 3.23 -0.03; Ru(s) 0.71 5.57 0.04; Ru(s) 2.14 8.00 0.07"}}, "notes": ["Whatever has over nine atoms other than H is in a wider cell than the rest. Each energy is taken against its own cell's clean slab."], "run_times": ["a search for a fragment's poses with the learned potential PET-MAD (123 atoms): 789 s on 16 vCPUs (AMD EPYC).", "a search for a step's saddles with the learned potential PET-MAD (124 atoms): 1,606 s on 16 vCPUs (AMD EPYC).", "rev-vdW-DF2 search for a saddle and its ends in our DFT code, with the learned potential PET-MAD choosing the steps (124 atoms): 2,378 s on 16 vCPUs (AMD EPYC).", "rev-vdW-DF2 relaxation of a slab in our DFT code (100 atoms): 82 s on 16 vCPUs (AMD EPYC).", "rev-vdW-DF2 single point on a slab in our DFT code, with a search for lower electronic states, 3 runs (100 to 124 atoms): 47 to 1,015 s each on 16 vCPUs (AMD EPYC).", "r²SCAN+rVV10 single point on a slab in our DFT code, with a search for lower electronic states, 2 runs (100 to 124 atoms): 266 to 467 s each on 16 vCPUs (AMD EPYC).", "optB88-vdW single point on a slab in our DFT code, with a search for lower electronic states, 2 runs (100 to 124 atoms): 78 to 211 s each on 16 vCPUs (AMD EPYC).", "RPBE single point on a slab in our DFT code, with a search for lower electronic states, 2 runs (100 to 124 atoms): 54 to 121 s each on 16 vCPUs (AMD EPYC).", "searches for saddles and their ends with a learned potential, and not DFT (124 atoms): 28 s on one shared H100.", "rev-vdW-DF2 force constants of an adsorbate by finite differences in our DFT code, 4 runs (124 atoms): 1,698 to 1,928 s each on 16 vCPUs (AMD EPYC, Intel Xeon)."]}